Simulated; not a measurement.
{"formula": "MgRu2O6", "space_group": "P321", "property": "band gap", "method": {"name": "HSE06, without phonons or spin–orbit coupling", "program": "dft", "known_error": "In our one test on a magnet of a 4d or 5d metal HSE06's gap was about 2 eV wider than the measured one, and in 44 magnetic insulators of 3d metals it missed by 0.7 eV on average."}, "notes": ["The least direct gap is taken within one spin.", "HSE06's band edges were sought on its k-mesh, at points where the ground state's bands lie at or near their edges, and where its own levels pointed to a narrower gap. So a place that symmetry doesn't fix is usually taken from those bands, and is only rough.", "Coordinates of k are in the reciprocal axes of the conventional cell.", "The remaining notes are on the crystal's structure and ground state.", "Without a U, r²SCAN can turn an insulating oxide or halide with moments into a metal.", "r²SCAN can give a metal moments that are too large, or that the real one lacks, and can choose the wrong order."], "caution": "Some of these results are doubtful; see the notes after them.", "structure": {"cell": {"a": 8.559, "c": 4.312}, "sites": [["Mg", "1a", 0, 0, 0], ["Mg", "2d", "1/3", "2/3", 0.4974], ["Ru", "3e", 0.3438, 0, 0], ["Ru", "3f", 0.6775, 0, 0.5], ["O", "6g", 0.1029, 0.5583, 0.2504], ["O", "6g", 0.1107, 0.2307, 0.2436], ["O", "6g", 0.2157, 0.4357, 0.7435]], "relaxed_in": "r²SCAN", "starting_structure": "a calculated one from the Alexandria database"}, "values": {"band_gap_eV": 1.04, "gap_type": "indirect", "valence_top_at": "L", "conduction_bottom_at": "near k = (0, 0, 0.39)", "least_direct_gap_eV": 1.16, "least_direct_gap_at": "near k = (0, 0, 0.43)"}, "ground_state": {"method": "r²SCAN", "program": "dft", "energy_above_hull_meV_per_atom": 52, "band_gap_eV": 0.0, "magnetic_order": "ferrimagnetic"}, "notes_on_the_results": {"notes": ["Both edges belong to the spin of the negative moments.", "HSE06 can hold up moments and open a false gap in a compound of a 4d or 5d metal that is really a metal, as many ruthenates and molybdates are.", "The structure was relaxed as a metal's, since r²SCAN leaves it no gap.", "The remaining notes are on the crystal's structure and ground state.", "The crystal lies 52 meV per atom above another structure of this formula, one from OQMD in space group P4_2/mnm.", "Its opposed Ru moments are equal, as in an antiferromagnet, and it counts as ferrimagnetic only because no symmetry relates their sites.", "The ground state leaves out spin–orbit coupling, which is strong on Ru, and can change or remove the moments, and with them the order and any gap."]}, "run_times": {"this_property": ["HSE06 single point with band energies (27 atoms, 84 k-points, bands at 6 k-points, spin-polarised): 4.3 min on 16 vCPUs (AMD EPYC)."]}}